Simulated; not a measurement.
{"formula": "VMnCo4Si2", "space_group": "R-3m", "property": "magnetic ground state among collinear orders", "method": {"name": "r²SCAN", "program": "dft", "known_error": "On metals of V to Ni other than oxides and halides in our tests, it told rightly whether a magnet has a net moment or is an antiferromagnet in 82 of 96, made strong magnets' net moments 14% too large on average, and gave moments to 13 of 22 that have no magnetic order. Its competing phases and elements may have used any of our builds. Put on one zero, their energies agreed within 0.13 meV per atom in nine of ten, but about one magnetic run in fifty ended in another state."}, "notes": ["The moments are spins alone, and a site's is that within a sphere whose radius is about 0.4 of its atom's shortest bond.", "A label such as Co1 counts that element's sites, in the structure's order.", "The polarisation is averaged over about 0.1 eV.", "r²SCAN puts the magnetic metals Cr, Fe and Co too low in energy beside many of their compounds, so one that has been made can seem unstable, most of all where that element is among its competing phases.", "r²SCAN can give a metal moments that are too large, or that the real one lacks, and can choose the wrong order."], "caution": "Some of these results are doubtful; see the notes after them.", "values": {"magnetic_order": "ferromagnetic", "kind_of_order_is_decided_in_this_method": true, "net_moment_μB_per_formula_unit": 8.0, "magnetisation_T": 1.05, "site_moments_μB": {"V": 0.36, "Mn": 3.27, "Co1": 1.23, "Co2": 1.12}, "spin_polarisation_at_fermi_level_percent": 100, "whole_band_gap_of_the_insulating_spin_eV": 1.13, "list_of_orders": [{"order": "parallel spins", "energy_meV_per_magnetic_atom": 0}, {"order": "spins opposed in none of the Co1–Mn pairs at 2.44 Å, none of the Co2–Mn pairs at 2.44 Å and all of the Co2–Co2 pairs at 2.79 Å", "energy_meV_per_magnetic_atom": 59}, {"order": "spins opposed in 1/6 of the Co1–Mn pairs at 2.44 Å, half of the Co2–Mn pairs at 2.44 Å and 1/3 of the Co2–Co2 pairs at 2.79 Å", "energy_meV_per_magnetic_atom": 129}, {"order": "spins opposed in all of the Co1–Mn pairs at 2.44 Å, all of the Co2–Mn pairs at 2.44 Å and all of the Co2–Co2 pairs at 2.79 Å", "energy_meV_per_magnetic_atom": 297}]}, "structure": {"cell": {"a": 3.973, "c": 19.433}, "sites": [["V", "3a", 0, 0, 0], ["Mn", "3b", 0, 0, 0.5], ["Co", "6c", 0, 0, 0.1239], ["Co", "6c", 0, 0, 0.3742], ["Si", "6c", 0, 0, 0.2491]], "relaxed_in": "r²SCAN", "starting_structure": "a calculated one from the Materials Project"}, "ground_state": {"method": "r²SCAN", "program": "dft", "energy_above_hull_meV_per_atom": 8}, "notes_on_the_results": {"notes": ["By their coarse meshes of k-points, the list's energies can be several meV off.", "The crystal lies 8 meV per atom above another structure of this formula, one from our own calculations in space group P4/mmm.", "This is the lowest state found from 18 collinear starts. The list's distances and energies, per Mn or Co atom, are from rougher runs with fewer k-points, on the structure relaxed from parallel spins. With the two compared states relaxed and with the full k-points, the best other state lies 54 meV per Mn or Co atom higher. The list leaves out further states, from +168 up.", "It is a half-metal, with its gap in the minority spin."]}}